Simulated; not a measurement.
{"formula": "Ga4Sb3As", "space_group": "I-42m", "property": "point defect", "of": {"defect": "interstitial Sb"}, "method": {"name": "r²SCAN+rVV10 supercell at one k-point, searched from several starting structures in PBEsol, corrected for its size, and set against HSE06's band edges", "program": "VASP 6.6.1, with our DFT code for the band edges and the permittivity, and pydefect 0.10.1 for the correction", "known_error": "This sort of defect wasn't checked systematically, but donors' levels deeper than 0.1 eV were 0.4 eV from measured ones on average, and anion vacancies' 0.6 eV; formation energies were 0.5 eV off for Schottky and Frenkel pairs, nearly all in halides, and a like calculation of neutral oxygen vacancies was 0.8 eV off."}, "notes": ["Charges from +1 to −3 were calculated, in a supercell of 48 atoms whose images lie 11.2 Å apart. There, at one mean-value k-point, away from Γ, VASP relaxed 45 defect structures with PBEsol, and then, with r²SCAN+rVV10, the best at each charge that the defect held. A relaxation stops, often at its first step in the second functional, once it is predicted to gain under 4 meV more in the first or 8 meV in the second, and that gain is counted. One that runs out of steps may have up to 50 meV left. The size correction (after Kumagai and Oba) uses a static permittivity of 14.6, from our DFT code's perturbation theory with r²SCAN. That functional gives this crystal a direct gap of only 0.52 eV, so the permittivity is a rough one, from a coarse k-mesh that avoids the points of high symmetry.", "Only its likeliest places were calculated, so a lower one may have been missed. Only the nearest neighbours are listed, so longer bonds may be left out.", "Each charge's spin was chosen in PBEsol, at a k-point that splits degenerate levels, so a higher one may be the true one.", "The remaining notes are on the crystal's structure and ground state.", "Without spin–orbit coupling, a narrow gap in r²SCAN+rVV10 of a compound of Sb, Te, Hg or Tl can be too wide as well as too narrow.", "With spin–orbit coupling a gap in r²SCAN+rVV10 is usually too narrow, so it needn't be nearer the real one than the gap without."], "caution": "Some of these results are doubtful; see the notes after them.", "structure": {"cell": {"a": 5.991, "c": 11.97}, "sites": [["Ga", "8i", 0.2371, 0.2371, 0.3794], ["Sb", "2a", 0, 0, 0], ["Sb", "4d", 0, 0.5, 0.25], ["As", "2b", 0, 0, 0.5]], "relaxed_in": "r²SCAN+rVV10", "starting_structure": "a calculated one from the Open Quantum Materials Database"}, "values": {"host_band_gap_eV": 0.87, "stable_charges": [1, -1], "transition_levels": [{"charges": "+1/-1", "above_valence_band_eV": 0.44, "below_conduction_band_eV": 0.43}], "formation_energy_with_fermi_level_at_valence_band_top_eV": {"+1": 2.58, "0": 3.37, "-1": 3.46}, "formation_energy_with_fermi_level_in_mid_gap_eV": 3.02, "growth_for_these_energies": {"favours_the_defect": "most", "chemical_potentials_from_elements_at_0_K_eV": {"Sb": 0.0}, "in_equilibrium_with": ["the phases into which the crystal would decompose, in its place", "elemental Sb"]}, "opposite_growth": {"chemical_potentials_from_elements_at_0_K_eV": {"Sb": -0.41}, "in_equilibrium_with": ["the phases into which the crystal would decompose, in its place", "elemental Ga", "solid GaAs from the Materials Project"], "adds_to_formation_energy_eV": 0.41}}, "ground_state": {"method": "r²SCAN+rVV10", "program": "our DFT code", "energy_above_hull_meV_per_atom": 15, "magnetic_order": "none"}, "notes_on_the_results": {"notes": ["Aligned by the mean electrostatic potential, HSE06's valence-band top lies 0.14 eV below r²SCAN+rVV10's, and its conduction-band bottom 0.23 eV above r²SCAN+rVV10's, whose gap is 0.50 eV with the supercell's settings. These values leave out spin–orbit coupling, which narrows the ground state's gap by 0.19 eV. Unless it is said below, a deep level stays put while those edges move, so its depth changes by that edge's shift.", "The level (+1/−1) takes more than one electron at once (negative U), and there the charge 0 lies 0.35 eV higher.", "At a charge of −1, it has 4 Ga at 2.58 to 2.63 Å, and one As atom has moved 4.1 Å away from it. At a charge of +1, it has 4 Ga at 2.59 to 2.61 Å, and one As atom has moved 4.4 Å away from it.", "These energies put the crystal 15 meV per atom above its competing phases of other formulas, which is within the functional's error, so it is taken as level with them, which narrows the chemical potentials' range or fixes them.", "At charges of +1, −1 and −3, eleven of the structures began with this Sb exchanged with a nearby As. Low-lying results were relaxed at neighbouring charges too. The promising ones were relaxed with r²SCAN+rVV10 too, and were to count only where they lay over 0.05 eV below the best other structure. In VASP's runs with r²SCAN+rVV10, those led to a lower structure than the rest of the search did, by 0.43 eV at +1, 0.19 eV at 0, 0.47 eV at −1, 1.04 eV at −2 and 0.34 eV at −3. At +1, 0, −1, −2 and −3 this Sb has taken the place of one As, and lies 0.02 to 0.16 Å from that site. So the defect is there really Sb on As's site, with an interstitial As 4.20 to 5.14 Å away. At +1 that As has 1 Ga at 2.35 Å and 2 Sb at 2.60 Å. No barrier between the forms was calculated, so a higher one may persist, with other levels. The distortions that might trap a carrier at −1 were sought only on the Sb and the atoms nearest it, which needn't include the displaced As. Once this Sb has the site of one As, and that atom lies about 5.1 Å away or more, the two are taken as separate defects, and aren't counted here. Those may together cost less.", "Where this defect's charge is −2 or −3, an atom has left its site, or a carrier lies some way off, so the defect has no clear centre. The size correction's point charge is then put at whichever of several places, among the defect's parts, makes the correction largest. One point charge describes so extended a defect only roughly, so those energies and their levels are less sure.", "With the Fermi level at the valence-band top, the formation energy is 5.42 eV at a charge of −2 and 7.35 eV at −3. By these runs those charges are never stable, and in a larger cell the defect may not keep them."]}, "run_times": {"this_property": ["Our DFT code, r²SCAN single point, 2 runs (8 atoms): 8 s (75 k-points) and 8 s (200 k-points) on 4 vCPUs (Intel Xeon 6975P-C).", "Our DFT code, r²SCAN single point with band energies, 3 runs (8 atoms): from 7 s (147 k-points, bands at 3 k-points) to 19 s (147 k-points, bands at 70 k-points) on 4 vCPUs, summing to 34 s.", "Our DFT code, HSE06 single point with band energies (8 atoms, 75 k-points, bands at 1 k-point): 43 s on 16 vCPUs (AMD EPYC).", "Our DFT code, r²SCAN DFPT permittivity and Born charges with their ground state (8 atoms, 75 k-points): 12 min on 4 vCPUs (AMD EPYC).", "Our DFT code, r²SCAN DFPT Γ-point phonons with their ground state (8 atoms, 75 k-points): 5.8 min on 16 vCPUs (AMD EPYC).", "pydefect, finite-size charge corrections, 49 runs: 2 to 4 s each on 4 vCPUs, summing to 1.8 min.", "Its runs, timed or not, include those on the perfect crystal, and any on an element, but not those behind its hull of competing phases."]}}